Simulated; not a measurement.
{"formula": "BaMg6Zn6", "space_group": "Immm", "property": "orbital make-up of the electronic states", "method": {"name": "r²SCAN, with Löwdin's projections of the states", "program": "our DFT code", "known_error": "In our tests on 61 crystals, our DFT code and VASP agreed within 0.05 eV on a centre and 1 point on a share nine times in ten, but another choice of orbitals often changes a share by 10 to 60% of itself, and typically moves a centre by 0.1 eV, or by 0.3 for an early metal's d and 0.7 for a metal's p."}, "notes": ["Our DFT code projects the states on free atoms' orbitals, made orthogonal by Löwdin's method, and our own script averages over energy, so counts and shares are approximate.", "A shell's centre is the mean energy of the middle 80% of its filled states, over all its element's atoms, and its marks are the means around their 10% and 90% points. Its count includes its share of the bonds, so a formally empty shell has one too.", "In our tests against measurement (in arXiv:1505.05245 and arXiv:2007.11150), r²SCAN put the d states of Zn and Cd 1.6 to 3.2 eV too high.", "Energies are from the Fermi level, and states are counted down to −17 eV. A shell may have gaps between its marks, so its centre is a mean and needn't be a level. Weight in a distant band can pull a mark far out, and the centre too.", "Densities of states are of both spins, and are converged to about 5%, except beside narrow peaks and in dips. Those at the Fermi level are averaged over about 0.1 eV, so beside a steep edge they take in its tail.", "The empty d shell of Ba is projected on for the shares, and not for the counts.", "The d shell of Ba is wide enough to take in part of the neighbours' states, so its weight at the Fermi level can be too high.", "These states are calculated without spin–orbit coupling, which would split Ba 5p."], "caution": "Some of these results are doubtful; see the notes after them.", "structure": {"cell": {"a": 5.374, "b": 9.712, "c": 9.814}, "sites": [["Ba", "2a", 0, 0, 0], ["Mg", "4g", 0, 0.3534, 0], ["Mg", "4h", 0, 0.2923, 0.5], ["Mg", "4i", 0, 0, 0.3496], ["Zn", "4j", 0.5, 0, 0.2284], ["Zn", "8k", 0.25, 0.25, 0.25]], "relaxed_in": "r²SCAN", "starting_structure": "a calculated one from the Alexandria database"}, "values": {"filled_shells": {"Ba 5p": {"electrons_per_atom": 6.0, "centre_eV": -13.48, "lower_mark_eV": -13.5, "upper_mark_eV": -13.2}, "Zn 3d": {"electrons_per_atom": 10.0, "centre_eV": -7.48, "lower_mark_eV": -7.8, "upper_mark_eV": -7.2}}, "states_at_the_fermi_level_per_eV_per_atom": 0.32, "mean_states_per_eV_per_atom_in_ranges_from_the_fermi_level": {"−1.5 to 0 eV": 0.39, "−0.3 to 0 eV": 0.35, "0 to 0.3 eV": 0.33, "0 to 1.5 eV": 0.31}, "shares_at_the_fermi_level_percent": {"Ba 5d": 23, "Zn 3d": 1, "the rest": 76}, "states_at_the_fermi_level_per_eV_per_atom_of_its_element": {"Ba 5d": 0.97, "Zn 3d": 0.005}}, "ground_state": {"method": "r²SCAN", "program": "our DFT code", "energy_above_hull_meV_per_atom": 39, "magnetic_order": "none"}, "notes_on_the_results": {"notes": ["Within 1.5 eV of the Fermi level the density of states, per eV and atom and averaged over about 0.1 eV, is highest (0.45) at −0.70 eV. Within 1.5 eV of the Fermi level it is lowest (0.27) at +0.80 eV.", "The rest of the states lies in shells that aren't named, such as most elements' outer s, or in no orbital, as between the atoms. At the Fermi level it is so large that the named shells are a poor description. Most metals' empty p shells aren't projected on, so their neighbours' counts and shares take in part of that weight."]}, "run_times": {"this_property": ["Our DFT code, r²SCAN single point with density of states, 2 runs (13 atoms, 8×8×8 k-mesh, 14×14×14 k-mesh for the density of states): 57 to 59 s each on 16 vCPUs (AMD EPYC).", "Of these, the runs added for the analysis of the shells (methods run: r²SCAN) used 15 vCPU-minutes.", "Of these, the runs added for the analysis of the Fermi level (methods run: r²SCAN) used 16 vCPU-minutes.", "A calculation may also rest on runs that weren't added for it."]}}